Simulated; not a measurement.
{"formula": "RbSb(AsO4)2", "space_group": "P-3", "property": "orbital make-up of the electronic states", "method": {"name": "r²SCAN, with Löwdin's projections of the states", "program": "our DFT code", "known_error": "In our tests on 61 crystals, our DFT code and VASP agreed within 0.05 eV on a centre and 1 point on a share nine times in ten, but another choice of orbitals often changes a share by 10 to 60% of itself, and typically moves a centre by 0.1 eV, or by 0.3 for an early metal's d and 0.7 for a metal's p."}, "notes": ["Our DFT code projects the states on free atoms' orbitals, made orthogonal by Löwdin's method, and our own script averages over energy, so counts and shares are approximate.", "A shell's centre is the mean energy of the middle 80% of its filled states, over all its element's atoms, and its marks are the means around their 10% and 90% points. Its count includes its share of the bonds, so a formally empty shell has one too.", "What a shell has below the lowest energy that is counted, as in the 2s bands of N, O and F, is left out, so its count can be short.", "Energies are from the valence-band top, and states are counted down to −12 eV, or −17 for Rb 4p, Sb 5s and As 4s. A shell may have gaps between its marks, so its centre is a mean and needn't be a level. Weight in a distant band can pull a mark far out, and the centre too.", "The shares of the highest filled and the lowest empty state are means over any states that are degenerate with them. Those within 0.3 eV can differ, since a flatter band nearby can outweigh that state.", "The rest of the states lies in shells that aren't named, such as most elements' outer s, or in no orbital, as between the atoms. Most metals' empty p shells aren't projected on, so their neighbours' counts and shares take in part of that weight.", "These states are calculated without spin–orbit coupling, which would split Rb 4p and Sb 5p.", "The remaining notes are on the crystal's structure and ground state.", "The gap in r²SCAN is typically 20 to 30% too narrow, by our tests."], "values": {"filled_shells": {"Rb 4p": {"electrons_per_atom": 6.0, "centre_eV": -7.65, "lower_mark_eV": -7.8, "upper_mark_eV": -7.5}, "Sb 5s": {"electrons_per_atom": 0.7, "centre_eV": -9.13, "lower_mark_eV": -10.7, "upper_mark_eV": -4.3}, "Sb 5p": {"electrons_per_atom": 1.1, "centre_eV": -5.81, "lower_mark_eV": -8.7, "upper_mark_eV": -2.6}, "As 4s": {"electrons_per_atom": 0.5, "centre_eV": -8.44, "lower_mark_eV": -10.3, "upper_mark_eV": -4.5}, "As 4p": {"electrons_per_atom": 1.2, "centre_eV": -4.54, "lower_mark_eV": -7.5, "upper_mark_eV": -1.6}, "O 2p": {"electrons_per_atom": 5.0, "centre_eV": -2.28, "lower_mark_eV": -6.6, "upper_mark_eV": -0.3}}, "shares_within_0.3_eV_of_the_valence_band_top_percent": {"O 2p": 95, "As 4p": 2, "the rest": 2}, "shares_within_0.3_eV_of_the_conduction_band_bottom_percent": {"O 2p": 34, "Sb 5s": 25, "As 4s": 15, "As 4p": 1, "the rest": 24}, "shares_of_the_highest_filled_state_percent": {"O 2p": 97, "As 4p": 1, "the rest": 2}, "shares_of_the_lowest_empty_state_percent": {"O 2p": 31, "Sb 5s": 23, "As 4s": 14, "As 4p": 1, "the rest": 31}}, "structure": {"cell": {"a": 4.961, "c": 9.05}, "sites": [["Rb", "1a", 0, 0, 0], ["Sb", "1b", 0, 0, 0.5], ["As", "2d", "1/3", "2/3", 0.3007], ["O", "2d", "1/3", "2/3", 0.121], ["O", "6g", 0.0274, 0.3317, 0.3702]], "relaxed_in": "r²SCAN", "starting_structure": "a calculated one, made by putting other elements into a structure from the Materials Project or the Crystallography Open Database and relaxing it with the learned potential PET-OMat"}, "ground_state": {"method": "r²SCAN", "program": "our DFT code", "energy_above_hull_meV_per_atom": 0, "magnetic_order": "none"}, "notes_on_the_results": {"notes": ["The highest energy at which Rb 4p holds most of the states is −7.48 eV, with no empty range between that and the next filled states."]}, "run_times": {"this_property": ["Our DFT code, r²SCAN single point with density of states (12 atoms, 108 k-points, 1,014-point k-mesh for the density of states): 10 s on 16 vCPUs (AMD EPYC)."]}}